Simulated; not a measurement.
{"formula": "C2H2N4O2", "space_group": "P2_1/c", "property": "orbital make-up of the electronic states", "method": {"name": "r²SCAN+rVV10, with Löwdin's projections of the states", "program": "our DFT code", "known_error": "In our tests on 61 crystals, our DFT code and VASP agreed within 0.05 eV on a centre and 1 point on a share nine times in ten, but another choice of orbitals often changes a share by 10 to 60% of itself, and typically moves a centre by 0.1 eV, or by 0.3 for an early metal's d and 0.7 for a metal's p."}, "notes": ["Our DFT code projects the states on free atoms' orbitals, made orthogonal by Löwdin's method, and our own script averages over energy, so counts and shares are approximate.", "A shell's centre is the mean energy of the middle 80% of its filled states, over all its element's atoms, and its marks are the means around their 10% and 90% points. Its count includes its share of the bonds, so a formally empty shell has one too.", "Energies are from the valence-band top, and states are counted down to −12 eV. A shell may have gaps between its marks, so its centre is a mean and needn't be a level. Weight in a distant band can pull a mark far out, and the centre too.", "The shares of the highest filled and the lowest empty state are means over any states that are degenerate with them. Those within 0.3 eV can differ, since a flatter band nearby can outweigh that state.", "The rest of the states lies in shells that aren't named, such as most elements' outer s, or in no orbital, as between the atoms.", "The remaining notes are on the crystal's structure and ground state.", "In a crystal of molecules, the gap in r²SCAN+rVV10 was typically 35 to 45% narrower than by G₀W₀ in our tests."], "caution": "Some of these results are doubtful; see the notes after them.", "structure": {"cell": {"a": 8.41, "b": 10.054, "c": 9.947, "beta": 107.81}, "sites": [["C", "4e", 0.0373, 0.1906, 0.2207], ["C", "4e", 0.1017, 0.6272, 0.1522], ["C", "4e", 0.4153, 0.6315, 0.553], ["C", "4e", 0.4276, 0.2098, 0.4472], ["H", "4e", -0.0013, 0.6026, 0.736], ["H", "4e", 0.112, 0.1964, 0.1501], ["H", "4e", 0.3442, 0.1258, 0.4204], ["H", "4e", 0.479, 0.2235, 0.6738], ["O", "4e", 0.182, 0.0793, 0.607], ["O", "4e", 0.2296, 0.0408, 0.0155], ["O", "4e", 0.2533, 0.5884, 0.0005], ["O", "4e", 0.3623, 0.5165, 0.7312], ["N", "4e", 0.0152, 0.5797, 0.2349], ["N", "4e", 0.0164, 0.7034, 0.7225], ["N", "4e", 0.1063, 0.7423, 0.6397], ["N", "4e", 0.1857, 0.5404, 0.0818], ["N", "4e", 0.3288, 0.5286, 0.6031], ["N", "4e", 0.4007, 0.6442, 0.4178], ["N", "4e", 0.4813, 0.2171, 0.8588], ["N", "4e", 0.5032, 0.7466, 0.4205]], "relaxed_in": "r²SCAN+rVV10", "starting_structure": "a measured one from the Crystallography Open Database"}, "values": {"filled_shells": {"C 2p": {"electrons_per_atom": 2.2, "centre_eV": -4.5, "lower_mark_eV": -9.1, "upper_mark_eV": -0.4}, "H 1s": {"electrons_per_atom": 0.6, "centre_eV": -6.7, "lower_mark_eV": -10.2, "upper_mark_eV": -3.9}, "O 2p": {"electrons_per_atom": 4.4, "centre_eV": -2.78, "lower_mark_eV": -7.7, "upper_mark_eV": -0.5}, "N 2p": {"electrons_per_atom": 3.0, "centre_eV": -4.45, "lower_mark_eV": -9.1, "upper_mark_eV": -0.8}}, "shares_within_0.3_eV_of_the_valence_band_top_percent": {"C 2p": 41, "N 2p": 37, "O 2p": 20, "the rest": 2}, "shares_within_0.3_eV_of_the_conduction_band_bottom_percent": {"N 2p": 48, "O 2p": 47, "C 2p": 2, "the rest": 3}, "shares_of_the_highest_filled_state_percent": {"C 2p": 40, "N 2p": 34, "O 2p": 24, "the rest": 2}, "shares_of_the_lowest_empty_state_percent": {"O 2p": 49, "N 2p": 44, "C 2p": 3, "the rest": 3}}, "ground_state": {"method": "r²SCAN+rVV10", "program": "our DFT code", "energy_above_hull_meV_per_atom": 525, "magnetic_order": "none"}, "notes_on_the_results": {"notes": ["What a shell has below the lowest energy that is counted, as in the 2s bands of N, O and F, is left out, so its count can be short. That limit may run through a band here, so the marks and centres of H 1s may depend on it.", "The remaining notes are on the crystal's structure and ground state.", "Its volume ends 5% smaller than in the measured structure from which it began. The calculation leaves out thermal and zero-point expansion."]}, "run_times": {"this_property": ["Our DFT code, r²SCAN+rVV10 single point with density of states (80 atoms, 3×3×3 k-mesh, 252-point k-mesh for the density of states): 4.9 min on 16 vCPUs (Intel Xeon)."]}}